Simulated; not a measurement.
{"formula": "CuP4O11", "space_group": "P-1", "property": "magnetic ground state among collinear orders", "method": {"name": "r²SCAN+U (U = 3 eV on Cu)", "program": "dft", "known_error": "It can choose the wrong order, or give one to a crystal that really has none, and on three antiferromagnets of divalent Cu in our tests, r²SCAN with a U made the strongest coupling 1.3 to 1.9 times the measured one. Its competing phases and elements may have used one too. Put on one zero, their energies agreed within 0.13 meV per atom in nine of ten, but about one magnetic run in fifty ended in another state."}, "notes": ["The moments are spins alone, and a site's is that within a sphere whose radius is about 0.4 of its atom's shortest bond.", "A label such as Cu1 counts that element's sites, in the structure's order.", "In our tests on ten oxides and oxychlorides of divalent Cu, the gap in r²SCAN with a U missed measured ones by 0.4 eV on average, and was from 1.0 too narrow to 0.4 too wide."], "caution": "Some of these results are doubtful; see the notes after them.", "values": {"magnetic_order": "ferromagnetic", "kind_of_order_is_decided_in_this_method": false, "net_moment_μB_per_formula_unit": 1.0, "magnetisation_T": 0.059, "site_moments_μB": {"Cu1": 0.81, "Cu2": 0.81, "O2": 0.03, "O4": 0.04, "O8": 0.03, "O9": 0.04, "O14": 0.03, "O15": 0.03, "O17": 0.04, "O18": 0.03}, "list_of_orders": [{"order": "parallel spins", "energy_meV_per_magnetic_atom": 0}, {"order": "spins opposed in none of the Cu1–Cu2 pairs at 5.66 Å, none at 5.86 Å and all of the Cu2–Cu2 pairs at 6.32 Å", "energy_meV_per_magnetic_atom": 0.0}, {"order": "spins opposed in none of the Cu1–Cu2 pairs at 5.66 Å, all at 5.86 Å and all of the Cu2–Cu2 pairs at 6.32 Å", "energy_meV_per_magnetic_atom": 0.2}, {"order": "spins opposed in all of the Cu1–Cu2 pairs at 5.66 Å, none at 5.86 Å and none of the Cu2–Cu2 pairs at 6.32 Å", "energy_meV_per_magnetic_atom": 0.5}]}, "structure": {"cell": {"a": 9.206, "b": 9.27, "c": 10.541, "alpha": 69.7, "beta": 70.75, "gamma": 89.73}, "sites": [["Cu", "2i", 0.2273, 0.2734, 0.4987], ["Cu", "2i", 0.2556, 0.7749, 0.984], ["P", "2i", 0.0935, 0.2361, 0.0948], ["P", "2i", 0.0939, 0.4521, 0.2501], ["P", "2i", 0.0945, 0.9013, 0.2381], ["P", "2i", 0.2375, 0.5829, 0.6138], ["P", "2i", 0.2567, 0.9183, 0.4383], ["P", "2i", 0.4107, 0.0964, 0.7138], ["P", "2i", 0.4212, 0.2377, 0.9291], ["P", "2i", 0.4491, 0.5819, 0.7772], ["O", "2i", 0.0391, 0.7287, 0.9505], ["O", "2i", 0.0562, 0.1978, 0.6874], ["O", "2i", 0.0748, 0.0796, 0.2235], ["O", "2i", 0.0792, 0.35, 0.3988], ["O", "2i", 0.0818, 0.5267, 0.7489], ["O", "2i", 0.1535, 0.3577, 0.1433], ["O", "2i", 0.1771, 0.0357, 0.4861], ["O", "2i", 0.1912, 0.6038, 0.176], ["O", "2i", 0.1941, 0.9107, 0.0921], ["O", "2i", 0.196, 0.8576, 0.3419], ["O", "2i", 0.2396, 0.2368, 0.9623], ["O", "2i", 0.2515, 0.5278, 0.4973], ["O", "2i", 0.2513, 0.766, 0.5703], ["O", "2i", 0.2921, 0.9621, 0.8091], ["O", "2i", 0.333, 0.6336, 0.8818], ["O", "2i", 0.3657, 0.5337, 0.6817], ["O", "2i", 0.3806, 0.2222, 0.596], ["O", "2i", 0.4002, 0.3227, 0.3147], ["O", "2i", 0.4339, 0.9715, 0.3539], ["O", "2i", 0.4696, 0.1558, 0.0508], ["O", "2i", 0.4737, 0.1789, 0.8012], ["O", "2i", 0.4866, 0.4133, 0.8609]], "relaxed_in": "r²SCAN+U (U = 3 eV on Cu)", "starting_structure": "a measured one from the Crystallography Open Database"}, "ground_state": {"method": "r²SCAN+U", "program": "dft", "energy_above_hull_meV_per_atom": 0}, "notes_on_the_results": {"notes": ["By their coarse meshes of k-points, the list's energies can be several meV off.", "The lowest orders that were compared lie within 1 meV per magnetic atom of each other, so in this method the crystal would order only below about 10 K, if at all, unless other pairs of spins couple more strongly.", "The magnetic order is undecided, since the lowest states are too close to rank with confidence. One of them has opposed spins and no net moment, and the values are for another.", "This is the lowest state found from 35 collinear starts. The list's distances and energies, per Cu, are from rougher runs with fewer k-points, on the structure relaxed from parallel spins. With the full k-points, and relaxed only where that promised a gain, the best other state lies within 0.1 meV per Cu of it. The list leaves out further states, from +0.2 up.", "The electrons with a U may settle in several states, and this is the lowest that a search found in this cell."]}}